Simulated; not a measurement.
{"subject": "β-Ga₂O₃ with F on 1.11% of the O sites (6.3×10²⁰ cm⁻³)", "series": ["Dopants on 1.11% of the O sites of β-Ga₂O₃ (6.3×10²⁰ cm⁻³)", "F on O in β-Ga₂O₃"], "host": {"name": "β-Ga₂O₃", "space_group": "C2/m", "conventional_vectors_ang": {"a": [12.256, 0.0, 0.005], "b": [0.0, 3.04, 0.0], "c": [-1.389, 0.0, 5.641]}, "about": "Its lattice was relaxed beforehand in our DFT code, with r²SCAN.", "conduction_edge_at": "Γ", "valence_edge_at": "a point 0.70 Å⁻¹ from Γ"}, "cell": {"about": "One neutral dopant in a periodic cell with the undoped lattice, so the dopants form an ordered array, all of them substitutional, with no pairs, clusters or compensating defects. It doesn't show whether so much can be dissolved, or how much of it would be active in a real sample. In particular, one neutral dopant can't form a negative DX centre by taking another's electron.", "formula": "Ga60O89F", "nearest_dopants_apart_ang": 12.1, "vectors_ang": [[7.517, 7.599, -5.638], [7.517, -7.599, -5.638], [-10.868, 0.0, -5.646]]}, "structure": {"method": "r²SCAN in VASP 6.6.1 (our patched build), on a k-mesh of 3×3×3, through Γ, with our own optimiser. PBEsol first relaxed 13 starts with no symmetry in a cell of 60 atoms: the dopant on each of the 3 distinct sites, and on the best one or two, with its neighbours moved out or in, with a bond broken in either of two ways, and shaken. r²SCAN then relaxed the lowest few there, each with the symmetry that it nearly had, and the best once more with no symmetry and a bond stretched. The lowest, and up to three others that might be lower at this concentration, were then relaxed in this cell. A form with less symmetry is taken only if it's lower by about 0.03 eV. In r²SCAN, a dopant whose valence differs from the replaced atom's began with a moment, and unless one is given lost it, or was lower without it. A hybrid's own relaxation, which wasn't run, might trap a carrier that this leaves free.", "site": "O 4i, beside 3 Ga (1 of them tetrahedral)", "point_group": "m", "keeps_the_site's_symmetry": true, "dopant's_move_ang": 0.11, "bonds_ang": ["Ga 1.934", "Ga 2.171", "Ga 2.171"], "the_replaced_atom's_bonds_ang": ["Ga 1.836", "Ga 1.945", "Ga 1.945"], "atoms_near_the_dopant_ang": ["F 0.000 0.000 0.000", "Ga -0.535 0.000 -1.858", "Ga -0.405 1.622 1.385", "Ga -0.405 -1.622 1.385", "O -0.554 0.000 2.598", "O -2.248 -1.512 0.907", "O -2.248 1.512 0.907", "O 1.493 1.500 1.931", "O 1.493 -1.500 1.931", "O -1.483 1.535 -1.917", "O -1.483 -1.535 -1.917", "O 2.353 1.509 -1.125", "O 2.353 -1.509 -1.125", "O -0.002 3.034 0.133", "O -0.002 -3.034 0.133", "O 0.877 0.000 -3.008", "Ga 2.860 1.523 0.642", "Ga 2.860 -1.523 0.642", "Ga -3.279 0.000 0.645", "Ga -0.456 3.049 -1.649", "Ga -0.456 -3.049 -1.649", "Ga 2.762 0.000 -2.285", "Ga 1.369 0.000 3.346", "O -3.746 0.000 -1.127", "O 3.853 0.000 0.936", "O -0.540 -3.069 2.704", "O -0.540 3.069 2.704"], "other_forms": [{"energy_over_it_eV": 0.21, "site": "O 4i, beside 4 Ga", "point_group": "m", "keeps_the_site's_symmetry": true, "dopant's_move_ang": 0.16, "bonds_ang": ["Ga 1.945", "Ga 2.199", "Ga 2.302", "Ga 2.302"]}], "notes": ["Another site or form lies close, and the other methods might prefer it."]}, "lattice_strain": {"method": "r²SCAN in VASP 6.6.1 (our patched build): the doped cell's stress, less the undoped cell's and corrected for the plane waves' cutoff and the forces left on its atoms, over the host's stiffness. This is the strain that would free the cell, to first order, averaged over the dopant's orientations. It includes the free carriers' own effect. The bands below are at the undoped lattice, and the gap's further change is the undoped host's under this strain, in r²SCAN.", "known_error": "Against measured lattices, for 17 dopants in Si, Ge, diamond, GaAs, GaSb and two oxides, the median error in the strain over the dopants' density was 0.25 Å³, or 9%, with every sign right, which passed our check. In those oxides, Nb's in SrTiO₃ was 1% too large, and Sn's in In₂O₃ 37% too small. It has no layered host.", "mean_linear_strain_percent": 0.165, "by_axis_percent": {"along a": 0.133, "along b": 0.18, "normal to a and b": 0.182}, "linear_strain_over_the_dopants'_density_ang3": 2.6, "gap's_further_change_eV": -0.04}, "bands": {"method": "Each method is a self-consistent run in VASP 6.6.1 (our patched build) on the structure above, with a Gaussian smearing of 0.08 eV and no spin–orbit coupling. Our own script unfolds its orbitals by projecting them on the host's Bloch states. A doped cell's band edge is where most of the weight of the host's edge state has gone, so the dopant's own states may lie in the gap beyond it. Where the dopant splits degenerate states, an edge or valley is the mean of those that fold onto one k-point of the cell. Changes are from the same cell with no dopant, and an edge's own shift is against the mean potential at the cores of the host's atoms beyond the dopant's neighbours. A share on an atom is that of the weight within all the atoms' spheres. Carriers count as free where over half of their orbital (or 35%, if that gives a whole number of them) lies on the host's few states nearest the edge, or nearly all on its nearest dozen, and the edge itself holds some. Two filled orbitals that share one such state evenly count as one. The plane waves reach 430 eV, with the PAW files F, Ga_d_GW and O_GW. The undoped host's Fermi surface for that many carriers comes from fine k-meshes of its primitive cell, in the same method, at 0 K, and gives the rigid bands' values. The unfolded band's shift and slope at one pair of k-points then give the values with the dopant, and those with the same carriers in a uniform background in its place. Those points lie away from the array's Bragg planes, on HSE06's surface for the nearest of 0.5, 1, 2 or 3 carriers in the cell. An ordered array also slows an orbital just by mixing in the host's states that it folds nearby, as a random alloy wouldn't. So the slope is divided by that which the same mixture of up to 14 of the nearest would have in the rigid bands. The Fermi level and the edges keep the array's repulsion between those states, except among nearly level ones, whose mean is taken. The optical mass is ne²/ε₀ωp², with ωp unscreened, so a measured plasma edge lies lower by about √ε∞. It has no enhancement by phonons. None of these functionals has the carriers' dynamical screening, which narrows a real doped crystal's gap, and only the hybrid has part of their exchange. The absorption edge is the lowest vertical transition that the carriers don't block, whether or not it's allowed, with no excitons or band tails. The band that holds no carriers is taken to shift as its edge does. The array folds host states near the conduction edge onto each other, and the dopant's self-consistent potential mixes them. The scattering potential is the root-mean-square matrix element between those that first become nearly level, about 0.92 eV from the edge and 0.56 Å⁻¹ apart, times the cell's volume. Where a second band is nearly level at the same wavevector, the mean includes the element with it too, which may be zero by symmetry. In the Born approximation the rate of scattering between them goes as its square. It isn't a mobility, and says nothing of scattering between other states. It's left out where the dopant mixes them strongly with further levels.", "known_error": "The masses missed our check against measured plasma energies: for 10 pairs of host and dopant, HSE06's median error was 32%, and the meta-GGAs' 19 to 34%. In HSE06, Mo in In₂O₃ got no mass, and counts as a miss. P in Ge was within 1%, Sn in In₂O₃ about 10% too light, C in GaAs 45% too heavy, and Nb in SrTiO₃ 65% too light. Two labs' masses for Al in ZnO themselves differ by a factor of 1.8. The rise of the absorption edge, or of the Fermi level over the valence edge, missed our check: for 10 donors in oxides and GaN, HSE06's was always above the measured one, by a median of 0.24 eV, or 82%, and the meta-GGAs' by 0.23 to 0.29 eV. It had the right order in 39 of the 41 pairs of one lab's samples that differ by over 0.05 eV. The gap's narrowing by carriers missed our check: for Si in β-Ga₂O₃ and Zn in GaAs, HSE06 gave only about 12% of that inferred from measurements, and the meta-GGAs about 5%. In our tests on F in ZnO and Al in Si, a cutoff of 620 eV with finer grids moved the meta-GGAs' change of gap, Fermi level and mass by at most 1%. For Al in 54 atoms of Si, a finer k-mesh moved HSE06's by 3%, 1% and under 1%. The array's shape matters. For 147 dopants in two shapes of cell, scaled to one concentration, r²SCAN's change of gap differed by a median of 0.012 eV (28% of it), and for one in ten by over 0.04 eV, or more than its own size. Between two shapes of cell, for 120 donors and acceptors in r²SCAN, the dopant's effect on the Fermi level differed by a median of 0.006 eV (2% of its depth), and for one in ten by over 0.04 eV (9%). Its effect on the mass differed by under 4% of the mass for nine in ten.", "r²SCAN, a meta-GGA": {"k_mesh": "3×3×3, through Γ", "spin": "It was run without spin.", "outcome": "Each dopant gives 1 free electron to the host's conduction band, or 6.3×10²⁰ cm⁻³.", "undoped_gap_eV": 2.964, "gap_change_eV": -0.041, "conduction_edge": {"shift_eV": -0.059, "weight_kept_percent": 99, "on_the_dopant_percent": 0.3}, "valence_edge": {"shift_eV": -0.019, "weight_kept_percent": 97, "on_the_dopant_percent": 0.0}, "free_electrons": {"with_the_dopant": {"fermi_level_above_the_conduction_edge_eV": 0.835, "fermi_level_above_the_valence_edge_eV": 3.759, "absorption_edge's_rise_eV": 0.796, "optical_mass_in_electron_masses": 0.389, "unscreened_plasma_energy_eV": 1.5}, "undoped_in_a_uniform_background": {"gap_change_eV": -0.008, "fermi_level_above_the_conduction_edge_eV": 0.84, "absorption_edge's_rise_eV": 0.834, "optical_mass_in_electron_masses": 0.389, "unscreened_plasma_energy_eV": 1.5}, "undoped_with_rigid_bands": {"fermi_level_above_the_conduction_edge_eV": 0.838, "absorption_edge's_rise_eV": 0.839, "optical_mass_in_electron_masses": 0.39, "optical_mass_by_axis": {"along a": 0.397, "along b": 0.39, "normal to a and b": 0.381}, "unscreened_plasma_energy_eV": 1.5, "states_at_the_fermi_level_per_eV_cm3": 1.4e+21}, "rigid_bands'_change_with_spin_orbit_coupling": {"fermi_level's_depth_eV": 0.0, "optical_mass_percent": 0}}, "band_at_the_fermi_surface": {"slope_over_the_undoped_band's": 1.0, "with_only_the_seven_nearest_put_down_to_the_array": 1.0, "with_the_array's_own_slowing": 0.99, "weight_kept_percent": 99, "on_the_dopant_percent": 0.4, "on_the_replaced_atom_when_undoped_percent": 0.6}, "scattering_potential_for_electrons_eV_ang3": 54.0}, "TASK, a meta-GGA made for band gaps": {"k_mesh": "3×3×3, through Γ", "spin": "It was run without spin.", "outcome": "Each dopant gives 1 free electron to the host's conduction band, or 6.3×10²⁰ cm⁻³.", "undoped_gap_eV": 4.06, "gap_change_eV": -0.054, "conduction_edge": {"shift_eV": -0.072, "weight_kept_percent": 99, "on_the_dopant_percent": 0.3}, "valence_edge": {"shift_eV": -0.018, "weight_kept_percent": 97, "on_the_dopant_percent": 0.0}, "free_electrons": {"with_the_dopant": {"fermi_level_above_the_conduction_edge_eV": 0.772, "fermi_level_above_the_valence_edge_eV": 4.778, "absorption_edge's_rise_eV": 0.721, "optical_mass_in_electron_masses": 0.405, "unscreened_plasma_energy_eV": 1.47}, "undoped_in_a_uniform_background": {"gap_change_eV": -0.024, "fermi_level_above_the_conduction_edge_eV": 0.776, "absorption_edge's_rise_eV": 0.755, "optical_mass_in_electron_masses": 0.405, "unscreened_plasma_energy_eV": 1.47}, "undoped_with_rigid_bands": {"fermi_level_above_the_conduction_edge_eV": 0.773, "absorption_edge's_rise_eV": 0.775, "optical_mass_in_electron_masses": 0.406, "optical_mass_by_axis": {"along a": 0.42, "along b": 0.403, "normal to a and b": 0.395}, "unscreened_plasma_energy_eV": 1.47, "states_at_the_fermi_level_per_eV_cm3": 1.4e+21}}, "band_at_the_fermi_surface": {"slope_over_the_undoped_band's": 1.0, "with_only_the_seven_nearest_put_down_to_the_array": 1.0, "with_the_array's_own_slowing": 0.99, "weight_kept_percent": 99, "on_the_dopant_percent": 0.4, "on_the_replaced_atom_when_undoped_percent": 0.5}, "scattering_potential_for_electrons_eV_ang3": 55.0}, "LAK, a meta-GGA made for gaps and bonding": {"k_mesh": "3×3×3, through Γ", "spin": "It was run without spin.", "outcome": "Each dopant gives 1 free electron to the host's conduction band, or 6.3×10²⁰ cm⁻³.", "undoped_gap_eV": 3.245, "gap_change_eV": -0.042, "conduction_edge": {"shift_eV": -0.06, "weight_kept_percent": 99, "on_the_dopant_percent": 0.3}, "valence_edge": {"shift_eV": -0.018, "weight_kept_percent": 97, "on_the_dopant_percent": 0.0}, "free_electrons": {"with_the_dopant": {"fermi_level_above_the_conduction_edge_eV": 0.816, "fermi_level_above_the_valence_edge_eV": 4.019, "absorption_edge's_rise_eV": 0.775, "optical_mass_in_electron_masses": 0.393, "unscreened_plasma_energy_eV": 1.49}, "undoped_in_a_uniform_background": {"gap_change_eV": -0.003, "fermi_level_above_the_conduction_edge_eV": 0.82, "absorption_edge's_rise_eV": 0.818, "optical_mass_in_electron_masses": 0.392, "unscreened_plasma_energy_eV": 1.49}, "undoped_with_rigid_bands": {"fermi_level_above_the_conduction_edge_eV": 0.82, "absorption_edge's_rise_eV": 0.82, "optical_mass_in_electron_masses": 0.393, "optical_mass_by_axis": {"along a": 0.4, "along b": 0.393, "normal to a and b": 0.385}, "unscreened_plasma_energy_eV": 1.49, "states_at_the_fermi_level_per_eV_cm3": 1.4e+21}}, "band_at_the_fermi_surface": {"slope_over_the_undoped_band's": 1.0, "with_only_the_seven_nearest_put_down_to_the_array": 1.0, "with_the_array's_own_slowing": 0.99, "weight_kept_percent": 98, "on_the_dopant_percent": 0.4, "on_the_replaced_atom_when_undoped_percent": 0.5}, "scattering_potential_for_electrons_eV_ang3": 60.0}, "no_result": {"HSE06": "It wasn't run in this cell."}, "agreement": "The methods agree on the number of free carriers. At the undoped lattice the gap narrows in r²SCAN, TASK and LAK. Against the rigid bands', the optical mass changes by no more than 8% in r²SCAN, TASK and LAK."}, "run_times": ["PBEsol relaxation of a doped cell in VASP, 13 runs (60 atoms): 181 to 527 s each on 8 vCPUs (AMD EPYC, Intel Xeon).", "r²SCAN relaxation of a doped cell in VASP, 8 runs (60 to 150 atoms): 643 to 7,711 s each on 32 vCPUs (AMD EPYC, Intel Xeon).", "r²SCAN bands of the doped cell in VASP (150 atoms): 2,094 s on 32 vCPUs (AMD EPYC).", "r²SCAN bands of the undoped cell in VASP (150 atoms): 3,555 s on 32 vCPUs (AMD EPYC).", "r²SCAN bands of the undoped cell with carriers in a uniform background in VASP (150 atoms): 3,243 s on 32 vCPUs (AMD EPYC).", "TASK bands of the doped cell in VASP (150 atoms): 3,328 s on 32 vCPUs (AMD EPYC).", "TASK bands of the undoped cell in VASP (150 atoms): 3,076 s on 32 vCPUs (Intel Xeon).", "TASK bands of the undoped cell with carriers in a uniform background in VASP (150 atoms): 4,415 s on 32 vCPUs (AMD EPYC).", "LAK bands of the doped cell in VASP (150 atoms): 2,576 s on 32 vCPUs (AMD EPYC).", "LAK bands of the undoped cell in VASP (150 atoms): 3,774 s on 32 vCPUs (AMD EPYC).", "LAK bands of the undoped cell with carriers in a uniform background in VASP (150 atoms): 4,070 s on 32 vCPUs (AMD EPYC).", "r²SCAN stress of the doped cell in VASP (150 atoms): 4,905 s on 32 vCPUs (AMD EPYC).", "r²SCAN stress of the undoped cell in VASP (150 atoms): 4,655 s on 32 vCPUs (AMD EPYC)."]}